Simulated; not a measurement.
{"formula": "LaAg4Zn8", "space_group": "I4/mmm", "property": "Bader charges", "method": {"name": "r²SCAN, with Bader's analysis of the density", "program": "our DFT code", "known_error": "In our tests on over 100 crystals, our DFT code's and VASP's mean charges of an element differed by 0.01 e in the median, and by about 0.3 e at most, in perchlorates, where our DFT code's match a calculation with all the electrons."}, "notes": ["A Bader charge is not an oxidation state: in a salt it's usually smaller, and in an alloy it also counts how the atoms share the space.", "Our own script averages the atoms' charges, and gives any maximum of the density on a bond between two like atoms of a non-metal or metalloid to those atoms.", "Electrons between the atoms, as in an electride, count as an atom's unless the density has a maximum there."], "structure": {"cell": {"a": 9.116, "c": 5.404}, "sites": [["La", "2a", 0, 0, 0], ["Ag", "8f", 0.25, 0.25, 0.25], ["Zn", "8i", 0.3592, 0, 0], ["Zn", "8j", 0.2762, 0.5, 0]], "relaxed_in": "r²SCAN", "starting_structure": "a calculated one from the Alexandria database"}, "values": {"mean_charges_e": {"La": 1.46, "Ag": -0.45, "Zn": 0.04}, "mean_basin_volumes_Å3": {"La": 22.9, "Ag": 18.7, "Zn": 15.9}}, "ground_state": {"method": "r²SCAN", "program": "our DFT code", "energy_above_hull_meV_per_atom": 98, "magnetic_order": "none"}, "run_times": {"this_property": ["Our DFT code, r²SCAN single point with Bader charges (13 atoms, 384 k-points): 56 s on 4 vCPUs (Intel Xeon)."]}}